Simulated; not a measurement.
{"series": "Mo(CH3)Cl4* + H* → MoCl4* + CH4*, on the clean faces of conductors", "what_changes": "the face", "about": "These values are gathered from the members' own records, and the series may have further members that aren't given here. A pair of members is compared in the methods that have both. The methods disagree on it if two put it in opposite orders, each by more than any stated margin, and it's otherwise too close to tell if one is within that margin. Signs are counted likewise. A percentage is null where the mean size is within the margin. Agreement between methods doesn't show that they're right.", "quantities": [{"quantity": "the reaction's energy, in eV", "methods_and_checks": ["Plane-wave PAW DFT. rev-vdW-DF2 made the structures and vibrations, from starts that learned potentials proposed, and r²SCAN+rVV10, optB88-vdW and RPBE are single points on those structures. optB88-vdW is close kin to rev-vdW-DF2, so their agreement shows little, and RPBE has no dispersion, so it binds large fragments too weakly. A star marks what is adsorbed. Each fragment is alone in its cell on a clean face, where a film that grows is crowded and rough. Energies are electronic, with no zero-point energy unless they say so. Against 9 binding energies of H, O and small molecules on Ru, Rh and Ir, derived from measurements, the mean absolute error was 0.33 eV (29% of the mean size) in rev-vdW-DF2, 0.49 (43%) in r²SCAN+rVV10, 0.33 (29%) in optB88-vdW and 0.29 (25%) in RPBE. In rev-vdW-DF2, all of them were too strong. RPBE's error is mostly that of NH₃ and two alkanes, which it binds too weakly or not at all. In rev-vdW-DF2, 7 differences between them of over 0.2 eV (0.61 on average) were 25% off, and 100% had the right sign. So rev-vdW-DF2 missed our pass mark (0.2 eV and 25%, with differences under 50% off and 85% right in sign). Trends between faces are barely tested. No measured case had a halogen, a precursor or a large ligand, or was on Mo or a compound. In all 26 whole reactions that were checked against tabulated enthalpies (of metal halides, carbonyls and RuO₄), all four methods put the way from the gaseous precursor to the film too far uphill, by a mean 1.6 to 1.9 eV a molecule (47% to 57% of the mean size). Their spread doesn't show this error, and how it's shared among the steps is unknown."], "members": [{"member": "Mo(111)", "rev-vdW-DF2": 0.45, "r²SCAN+rVV10": 0.56, "optB88-vdW": 0.3, "RPBE": 0.09}, {"member": "Mo(321)", "rev-vdW-DF2": -0.23, "r²SCAN+rVV10": -0.34, "optB88-vdW": -0.24, "RPBE": -0.16}], "agreement": {"margin": 0.05, "all methods but RPBE": {"on_each_member's_sign": {"agree": 2, "disagree": 0}, "on_each_pair's_order": {"agree": 1, "disagree": 0}}, "all methods": {"on_each_member's_sign": {"agree": 2, "disagree": 0}, "on_each_pair's_order": {"agree": 1, "disagree": 0}}, "r²SCAN+rVV10 against rev-vdW-DF2": {"on_each_member's_sign": {"agree": 2, "disagree": 0}, "on_each_pair's_order": {"agree": 1, "disagree": 0}, "mean_difference": 0.0, "mean_absolute_difference_as_percent_of_the_mean_size": 32.4, "mean_absolute_difference_in_changes_between_members_as_percent_of_their_mean_size": 32.4}, "optB88-vdW against rev-vdW-DF2": {"on_each_member's_sign": {"agree": 2, "disagree": 0}, "on_each_pair's_order": {"agree": 1, "disagree": 0}, "mean_difference": -0.08, "mean_absolute_difference_as_percent_of_the_mean_size": 23.5, "mean_absolute_difference_in_changes_between_members_as_percent_of_their_mean_size": 20.6}, "RPBE against rev-vdW-DF2": {"on_each_member's_sign": {"agree": 2, "disagree": 0}, "on_each_pair's_order": {"agree": 1, "disagree": 0}, "mean_difference": -0.145, "mean_absolute_difference_as_percent_of_the_mean_size": 63.2, "mean_absolute_difference_in_changes_between_members_as_percent_of_their_mean_size": 63.2}}}, {"quantity": "the barrier, as the rise from the reactants to the highest of them, the top and the products, in eV", "methods_and_checks": ["Plane-wave PAW DFT. rev-vdW-DF2 made the structures and vibrations, from starts that learned potentials proposed, and r²SCAN+rVV10, optB88-vdW and RPBE are single points on those structures. optB88-vdW is close kin to rev-vdW-DF2, so their agreement shows little, and RPBE has no dispersion, so it binds large fragments too weakly. A star marks what is adsorbed. Each fragment is alone in its cell on a clean face, where a film that grows is crowded and rough. Energies are electronic, with no zero-point energy unless they say so. Against 15 barriers of small molecules on Ru, Rh, Ir and NiAl, derived from measurements (three are those of functionals that match molecular beams, one of them RPBE), the mean absolute error was 0.41 eV (46% of the mean size) in rev-vdW-DF2, 0.50 (55%) in r²SCAN+rVV10, 0.35 (39%) in optB88-vdW and 0.16 (18%) in RPBE. On average rev-vdW-DF2 put the 7 from the gas 0.56 eV (77%) too low, the 5 splittings on the surface 0.29 eV (31%) too low and the 3 recombinations 0.28 eV (22%) too high. In rev-vdW-DF2, 29 differences between them of over 0.2 eV (0.87 on average) were 58% off, and 86% had the right sign. So rev-vdW-DF2 missed our pass mark (0.2 eV and 25%, with differences under 50% off and 85% right in sign). RPBE met it. Trends between faces are barely tested. No measured case had a halogen, a precursor or a large ligand, or was on Mo or a silicide. In all 26 whole reactions that were checked against tabulated enthalpies (of metal halides, carbonyls and RuO₄), all four methods put the way from the gaseous precursor to the film too far uphill, by a mean 1.6 to 1.9 eV a molecule (47% to 57% of the mean size). Their spread doesn't show this error, and how it's shared among the steps is unknown."], "members": [{"member": "Mo(111)", "note": "On the lowest proposed path DFT couldn't converge this step's saddle, so the barrier is only an estimate, which may be too high or too low. Further bonds part past its top. The minimum just before the top, with the reactants side by side, lies 0.10 eV below them apart, so the barrier from there is that much higher.", "rev-vdW-DF2": 0.45, "r²SCAN+rVV10": 0.56, "optB88-vdW": 0.3, "RPBE": 0.27}, {"member": "Mo(321)", "rev-vdW-DF2": 1.36, "r²SCAN+rVV10": 1.37, "optB88-vdW": 1.5, "RPBE": 1.5}], "agreement": {"margin": 0.05, "all methods but RPBE": {"on_each_member's_sign": {"agree": 2, "disagree": 0}, "on_each_pair's_order": {"agree": 1, "disagree": 0}}, "all methods": {"on_each_member's_sign": {"agree": 2, "disagree": 0}, "on_each_pair's_order": {"agree": 1, "disagree": 0}}, "r²SCAN+rVV10 against rev-vdW-DF2": {"on_each_member's_sign": {"agree": 2, "disagree": 0}, "on_each_pair's_order": {"agree": 1, "disagree": 0}, "mean_difference": 0.06, "mean_absolute_difference_as_percent_of_the_mean_size": 6.6, "mean_absolute_difference_in_changes_between_members_as_percent_of_their_mean_size": 11.0}, "optB88-vdW against rev-vdW-DF2": {"on_each_member's_sign": {"agree": 2, "disagree": 0}, "on_each_pair's_order": {"agree": 1, "disagree": 0}, "mean_difference": -0.005, "mean_absolute_difference_as_percent_of_the_mean_size": 16.0, "mean_absolute_difference_in_changes_between_members_as_percent_of_their_mean_size": 31.9}, "RPBE against rev-vdW-DF2": {"on_each_member's_sign": {"agree": 2, "disagree": 0}, "on_each_pair's_order": {"agree": 1, "disagree": 0}, "mean_difference": -0.02, "mean_absolute_difference_as_percent_of_the_mean_size": 17.7, "mean_absolute_difference_in_changes_between_members_as_percent_of_their_mean_size": 35.2}}}]}